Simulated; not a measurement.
{"formula": "YMg9Cu2", "space_group": "I4_1/amd", "property": "electric field gradients and quadrupole couplings", "method": {"name": "r²SCAN", "program": "dft", "known_error": "In our tests on 74 crystals, 83 quadrupole couplings of various elements lay typically 10% from the measured ones, and within 25% four times in five, though small ones can be far off."}, "notes": ["The gradients are for atoms at rest. Vzz is the tensor's principal value of largest size. A coupling is the size of eQVzz/h, for the isotope's tabulated quadrupole moment Q (Stone, IAEA, INDC(NDS)-0833, 2021). A site's number counts its element's sites in the structure's order."], "caution": "Some of these results are doubtful; see the notes after them.", "structure": {"origin_choice": 2, "cell": {"a": 11.672, "c": 7.393}, "sites": [["Y", "4a", 0, 0.75, 0.125], ["Mg", "4b", 0, 0.25, 0.375], ["Mg", "32i", 0.1218, 0.0535, 0.1859], ["Cu", "8d", 0, 0, 0.5]], "relaxed_in": "r²SCAN", "starting_structure": "a guess, made by putting other elements into a known structure and scaling its cell"}, "values": {"sites": {"Y": {"Vzz_1e21_V_per_m2": -1.27, "asymmetry": 0.0}, "Mg1": {"Vzz_1e21_V_per_m2": 0.14, "asymmetry": 0.0, "isotope": "25Mg", "quadrupole_coupling_size_MHz": 0.655, "highest_NQR_line_MHz": 0.197}, "Mg2": {"Vzz_1e21_V_per_m2": -0.41, "asymmetry": 0.61, "isotope": "25Mg", "quadrupole_coupling_size_MHz": 1.99, "highest_NQR_line_MHz": 0.562}, "Cu": {"Vzz_1e21_V_per_m2": 0.68, "asymmetry": 0.23, "Vzz_axis": "towards a neighbouring Mg", "isotope": "63Cu", "quadrupole_coupling_size_MHz": 3.61, "highest_NQR_line_MHz": 1.82}}}, "ground_state": {"method": "r²SCAN", "program": "dft", "energy_above_hull_meV_per_atom": 54, "magnetic_order": "none"}, "notes_on_the_results": {"notes": ["At Cu, a coarser mesh of k-points changes the gradient by 11%.", "By Löwdin's projections, Cu's d orbitals hold 9.86 electrons, and dxy + dx²−y² − (dxz + dyz)/2 − dz² is 0.00, with z along the axis of Vzz. These counts move charge from anions to cations, so they compare only between sites with like neighbours, and to about 0.03 electron. A positive imbalance makes Vzz more positive, but uneven p orbitals, which aren't counted, often outweigh it.", "At Y, Mg1 and Mg2, a coarser mesh of k-points may change the gradient by up to a quarter, or by 0.04 × 10²¹ V/m² where it is small."]}, "run_times": {"this_property": ["r²SCAN single point with electric field gradients, 2 runs (24 atoms): 15 s (180 k-points) and 30 s (384 k-points) on 16 vCPUs (Intel Xeon).", "r²SCAN single point (24 atoms, 180 k-points): 19 s on 16 vCPUs (Intel Xeon).", "Together these used 17 vCPU-minutes."]}}